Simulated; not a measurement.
{"series": "AlCl*, on the clean faces of conductors", "what_changes": "the face", "about": "These values are gathered from the members' own records, and the series may have further members that aren't given here. A pair of members is compared in the methods that have both. The methods disagree on it if two put it in opposite orders, each by more than any stated margin, and it's otherwise too close to tell if one is within that margin. Signs are counted likewise. A percentage is null where the mean size is within the margin. Agreement between methods doesn't show that they're right.", "quantities": [{"quantity": "the energy of AlCl(g) → AlCl*, in eV", "methods_and_checks": ["Plane-wave PAW DFT. rev-vdW-DF2 made the structures and vibrations, from starts that learned potentials proposed, and r²SCAN+rVV10, optB88-vdW and RPBE are single points on those structures. optB88-vdW is close kin to rev-vdW-DF2, so their agreement shows little, and RPBE has no dispersion, so it binds large fragments too weakly. A star marks what is adsorbed. Each fragment is alone in its cell on a clean face, where a film that grows is crowded and rough. Energies are electronic, with no zero-point energy unless they say so. Against 9 binding energies of H, O and small molecules on Ru, Rh and Ir, derived from measurements, the mean absolute error was 0.33 eV (29% of the mean size) in rev-vdW-DF2, 0.49 (43%) in r²SCAN+rVV10, 0.33 (29%) in optB88-vdW and 0.29 (25%) in RPBE. In rev-vdW-DF2, all of them were too strong. RPBE's error is mostly that of NH₃ and two alkanes, which it binds too weakly or not at all. In rev-vdW-DF2, 7 differences between them of over 0.2 eV (0.61 on average) were 25% off, and 100% had the right sign. So rev-vdW-DF2 missed our pass mark (0.2 eV and 25%, with differences under 50% off and 85% right in sign). Trends between faces are barely tested. No measured case had a halogen, a precursor or a large ligand, or was on Mo or a compound. In all 26 whole reactions that were checked against tabulated enthalpies (of metal halides, carbonyls and RuO₄), all four methods put the way from the gaseous precursor to the film too far uphill, by a mean 1.6 to 1.9 eV a molecule (47% to 57% of the mean size). Their spread doesn't show this error, and how it's shared among the steps is unknown."], "members": [{"member": "Al₃Sc(111)", "rev-vdW-DF2": -2.0, "r²SCAN+rVV10": -2.52, "optB88-vdW": -1.95, "RPBE": -1.8}, {"member": "Al₃Ta(110)", "note": "In DFT 1 of its 5 starts didn't stay whole, and the lowest of those became Al* + Cl*, so this minimum may be a high and short-lived one, whose energy is no guide to how strongly the face binds it.", "rev-vdW-DF2": -1.48, "r²SCAN+rVV10": -1.86, "optB88-vdW": -1.41, "RPBE": -1.16}, {"member": "Al₃Ti(110)", "rev-vdW-DF2": -2.07, "r²SCAN+rVV10": -2.51, "optB88-vdW": -1.98, "RPBE": -1.78}, {"member": "Co(0001)", "rev-vdW-DF2": -2.66, "r²SCAN+rVV10": -3.07, "optB88-vdW": -2.61, "RPBE": -2.24}, {"member": "CoAl(110)", "rev-vdW-DF2": -2.99, "r²SCAN+rVV10": -3.54, "optB88-vdW": -2.92, "RPBE": -2.64}, {"member": "Cu(111)", "rev-vdW-DF2": -2.14, "r²SCAN+rVV10": -2.64, "optB88-vdW": -2.1, "RPBE": -1.77}, {"member": "D0₂₃-ZrAl₃(110)", "note": "In DFT 1 of its 5 starts didn't stay whole, and the lowest of those became Al* + Cl*, so this minimum may be a high and short-lived one, whose energy is no guide to how strongly the face binds it.", "rev-vdW-DF2": -1.86, "r²SCAN+rVV10": -2.34, "optB88-vdW": -1.77, "RPBE": -1.62}, {"member": "Ir(111)", "rev-vdW-DF2": -3.56, "r²SCAN+rVV10": -4.18, "optB88-vdW": -3.51, "RPBE": -3.11}, {"member": "IrAl(110)", "rev-vdW-DF2": -3.32, "r²SCAN+rVV10": -3.93, "optB88-vdW": -3.25, "RPBE": -2.98}, {"member": "Mo(110)", "note": "In DFT 1 of its 4 starts didn't stay whole, and the lowest of those became Al* + Cl*, so this minimum may be a high and short-lived one, whose energy is no guide to how strongly the face binds it.", "rev-vdW-DF2": -2.71, "r²SCAN+rVV10": -3.19, "optB88-vdW": -2.66, "RPBE": -2.4}, {"member": "Mo(111)", "note": "In DFT 1 of its 2 starts didn't stay whole, and the lowest of those became Al* + Cl*, so this minimum may be a high and short-lived one, whose energy is no guide to how strongly the face binds it.", "rev-vdW-DF2": -3.53, "r²SCAN+rVV10": -4.14, "optB88-vdW": -3.4, "RPBE": -3.05}, {"member": "Mo(321)", "rev-vdW-DF2": -3.62, "r²SCAN+rVV10": -4.2, "optB88-vdW": -3.48, "RPBE": -3.0}, {"member": "Ni(111)", "rev-vdW-DF2": -2.95, "r²SCAN+rVV10": -3.3, "optB88-vdW": -2.91, "RPBE": -2.49}, {"member": "NiAl(100)", "rev-vdW-DF2": -2.64, "r²SCAN+rVV10": -3.07, "optB88-vdW": -2.63, "RPBE": -2.47}, {"member": "NiAl(110)", "rev-vdW-DF2": -2.33, "r²SCAN+rVV10": -2.87, "optB88-vdW": -2.26, "RPBE": -2.01}, {"member": "Ni₂Al₃(10-11)", "rev-vdW-DF2": -2.21, "r²SCAN+rVV10": -2.6, "optB88-vdW": -2.19, "RPBE": -2.11}, {"member": "Rh(100)", "rev-vdW-DF2": -3.78, "r²SCAN+rVV10": -4.38, "optB88-vdW": -3.72, "RPBE": -3.31}, {"member": "Rh(111)", "rev-vdW-DF2": -3.33, "r²SCAN+rVV10": -3.87, "optB88-vdW": -3.29, "RPBE": -2.87}, {"member": "Rh(211)", "rev-vdW-DF2": -4.04, "r²SCAN+rVV10": -4.69, "optB88-vdW": -3.96, "RPBE": -3.5}, {"member": "RhAl(110)", "rev-vdW-DF2": -3.03, "r²SCAN+rVV10": -3.56, "optB88-vdW": -2.96, "RPBE": -2.67}, {"member": "Ru(0001)", "rev-vdW-DF2": -3.06, "r²SCAN+rVV10": -3.57, "optB88-vdW": -3.0, "RPBE": -2.63}, {"member": "RuAl(100)", "rev-vdW-DF2": -1.45, "r²SCAN+rVV10": -1.57, "optB88-vdW": -1.44, "RPBE": -1.08}, {"member": "RuAl(110)", "rev-vdW-DF2": -3.02, "r²SCAN+rVV10": -3.54, "optB88-vdW": -2.95, "RPBE": -2.63}, {"member": "W(110)", "rev-vdW-DF2": -2.82, "r²SCAN+rVV10": -3.39, "optB88-vdW": -2.75, "RPBE": -2.52}, {"member": "η₂-CuAl(001)", "rev-vdW-DF2": -1.9, "r²SCAN+rVV10": -2.16, "optB88-vdW": -1.91, "RPBE": -1.42}, {"member": "θ-CuAl₂(001)", "rev-vdW-DF2": -1.69, "r²SCAN+rVV10": -2.0, "optB88-vdW": -1.64, "RPBE": -1.33}, {"member": "θ-CuAl₂(101)", "rev-vdW-DF2": -1.9, "r²SCAN+rVV10": -2.39, "optB88-vdW": -1.8, "RPBE": -1.69}], "agreement": {"margin": 0.05, "all methods but RPBE": {"on_each_member's_sign": {"agree": 27, "disagree": 0}, "on_each_pair's_order": {"agree": 328, "disagree": 3, "too_close_to_tell": 20}}, "all methods": {"on_each_member's_sign": {"agree": 27, "disagree": 0}, "on_each_pair's_order": {"agree": 321, "disagree": 6, "too_close_to_tell": 24}}, "r²SCAN+rVV10 against rev-vdW-DF2": {"on_each_member's_sign": {"agree": 27, "disagree": 0}, "on_each_pair's_order": {"agree": 332, "disagree": 1, "too_close_to_tell": 18}, "mean_difference": -0.481, "mean_absolute_difference_as_percent_of_the_mean_size": 18.0, "mean_absolute_difference_in_changes_between_members_as_percent_of_their_mean_size": 15.5}, "optB88-vdW against rev-vdW-DF2": {"on_each_member's_sign": {"agree": 27, "disagree": 0}, "on_each_pair's_order": {"agree": 331, "disagree": 0, "too_close_to_tell": 20}, "mean_difference": 0.0607, "mean_absolute_difference_as_percent_of_the_mean_size": 2.3, "mean_absolute_difference_in_changes_between_members_as_percent_of_their_mean_size": 4.3}, "RPBE against rev-vdW-DF2": {"on_each_member's_sign": {"agree": 27, "disagree": 0}, "on_each_pair's_order": {"agree": 325, "disagree": 3, "too_close_to_tell": 23}, "mean_difference": 0.363, "mean_absolute_difference_as_percent_of_the_mean_size": 13.6, "mean_absolute_difference_in_changes_between_members_as_percent_of_their_mean_size": 15.6}}}]}